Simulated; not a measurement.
{"formula": "KNaTiO3", "space_group": "C2/c", "property": "Seebeck coefficient against doping and temperature", "of": {"carriers": "electrons"}, "method": {"name": "Boltzmann equation at a constant relaxation time, on r²SCAN's bands with spin–orbit coupling", "program": "The DFT code and BoltzTraP2 26.3.1", "known_error": "In our only tests with gaps over 1 eV in r²SCAN, on three oxides and TiCoSb, whose gaps reach 2.2 eV, it fell short of all 14 measured coefficients, typically by a third."}, "notes": ["BoltzTraP2 interpolated the bands from 165 k-points that symmetry leaves distinct, and misses further points near the edges by about 1 meV.", "Each mass is that of one parabolic band with as many electrons and the same conductivity or Seebeck coefficient.", "While one sign of carrier conducts, the coefficient depends on how the relaxation time changes with energy, and not on its length. The second set of values has scattering in proportion to the density of states, which in doped crystals missed measurements by more, nearly always falling short, and sometimes had the wrong sign.", "Doping only moves the Fermi level in the static crystal's bands, which is crude at 10²¹ per cm³. Phonon drag and polarons are left out, and whether the crystal can be so doped or so heated isn't calculated.", "The remaining notes are on the crystal's structure and ground state.", "In a wide-gap oxide of Ti, V, Nb, Ta, Mo or W, the gap in r²SCAN is typically 0 to 15% below the measured edge of absorption, by our tests."], "caution": "Some of these results are doubtful; see the notes after them.", "structure": {"cell": {"a": 5.763, "b": 10.953, "c": 5.457, "beta": 97.42}, "sites": [["K", "4e", 0, 0.237, 0.25], ["Na", "4e", 0, 0.9227, 0.25], ["Ti", "4e", 0, 0.5532, 0.25], ["O", "4e", 0, 0.7142, 0.25], ["O", "8f", 0.215, 0.4755, 0.4959]], "relaxed_in": "r²SCAN", "starting_structure": "a calculated one from the Materials Project"}, "values": {"net_doping_per_cm3": [1e+18, 1e+19, 1e+20, 1e+21], "seebeck_coefficient_microvolt_per_K": {"300 K": [-712, -514, -318, -137], "600 K": [-786, -587, -389, -194], "900 K": [-815, -617, -418, -220]}, "seebeck_coefficient_with_scattering_by_density_of_states_microvolt_per_K": {"300 K": [-648, -451, -258, -99], "600 K": [-756, -558, -361, -178], "900 K": [-803, -605, -407, -214]}, "seebeck_coefficient_by_axis_microvolt_per_K": {"best conducting": {"300 K": [-738, -540, -345, -163], "600 K": [-812, -614, -416, -218], "900 K": [-835, -636, -438, -237]}, "second": {"300 K": [-692, -494, -296, -106], "600 K": [-744, -545, -347, -146], "900 K": [-770, -572, -373, -172]}, "third": {"300 K": [-640, -442, -244, -62], "600 K": [-726, -528, -330, -143], "900 K": [-783, -585, -388, -198]}}, "conductivity_over_relaxation_time_1e18_per_ohm_m_s": {"300 K": [0.005, 0.05, 0.49, 4.3], "600 K": [0.0038, 0.038, 0.38, 3.5], "900 K": [0.0031, 0.031, 0.31, 2.9]}, "conductivity_over_relaxation_time_by_axis_1e18_per_ohm_m_s": {"best conducting": {"300 K": [0.0074, 0.074, 0.74, 7.3], "600 K": [0.0071, 0.071, 0.71, 7.0], "900 K": [0.0065, 0.065, 0.65, 6.4]}, "second": {"300 K": [0.0068, 0.067, 0.66, 5.2], "600 K": [0.004, 0.04, 0.39, 3.2], "900 K": [0.0027, 0.027, 0.26, 2.3]}, "third": {"300 K": [0.00078, 0.0077, 0.071, 0.38], "600 K": [0.00034, 0.0034, 0.033, 0.24], "900 K": [0.00022, 0.0022, 0.022, 0.19]}}, "fermi_level_above_the_conduction_band_bottom_eV": {"300 K": [-0.15, -0.09, -0.03, 0.05], "600 K": [-0.36, -0.24, -0.12, 0.01], "900 K": [-0.59, -0.41, -0.23, -0.04]}, "conductivity_mass_in_electron_masses": {"300 K": [5.6, 5.7, 5.7, 6.6], "600 K": [7.4, 7.4, 7.5, 8.1], "900 K": [9.0, 9.0, 9.0, 9.6]}, "seebeck_mass_in_electron_masses": {"300 K": [5.4, 5.5, 5.5, 5.4], "600 K": [4.8, 4.8, 4.8, 4.6], "900 K": [4.0, 4.0, 4.0, 3.8]}, "highest_power_factor_over_relaxation_time_1e10_W_per_m_K2_s": {"300 K": 8.3, "600 K": 13, "900 K": 14}, "doping_at_that_power_factor_per_cm3": {"300 K": 7e+20, "600 K": 1e+21, "900 K": 1e+21}, "seebeck_coefficient_at_that_power_factor_microvolt_per_K": {"300 K": -165, "600 K": -194, "900 K": -220}, "gap_of_these_bands_eV": 4.14}, "ground_state": {"method": "r²SCAN", "program": "dft", "energy_above_hull_meV_per_atom": 0, "magnetic_order": "none"}, "notes_on_the_results": {"notes": ["The electrons are so heavy that they may hop rather than move in bands, which the calculation assumes.", "The bands have a gap of 4.14 eV, against a gap of 4.14 eV without spin–orbit coupling.", "Within 0.3 eV of their bottom, the conduction bands have minima at Γ (one valley).", "The values without an axis are for grains of all orientations side by side. In so low a symmetry the axes are the conductivity's principal ones, which are found anew at each doping and temperature. It can conduct under 5% as well along the third as it does at best, so the coefficient there is of little use.", "The highest power factor is sought among the dopings of 10¹⁷ to 10²¹ per cm³ that give the coefficient the carriers' own sign, and leave the Fermi level within 0.5 eV of the gap. At 600 and 900 K it is still rising at one of those limits."]}, "run_times": {"this_property": ["r²SCAN+SOC single point with band energies, 2 runs (12 atoms, 64 k-points): 17 s (bands at 77 k-points) and 33 s (bands at 116 k-points) on 16 vCPUs (AMD EPYC).", "BoltzTraP2, band interpolation and Boltzmann transport (12 atoms, 12 bands, 165 irreducible k-points): 6 s on 4 vCPUs (Intel Xeon).", "BoltzTraP2, band interpolation and search for valleys (12 atoms, 12 bands, 165 irreducible k-points): 2 s on 4 vCPUs (Intel Xeon).", "Together these used 14 vCPU-minutes."]}}